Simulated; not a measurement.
{"formula": "Ba2NiZnN", "space_group": "P4/mmm", "property": "relaxed structure and formation energy", "method": {"name": "r²SCAN", "program": "dft", "known_error": "On magnetic metals in our tests, it missed measured formation enthalpies by 0.08 eV per atom and volumes by 2% on average. Its competing phases and elements may have used any of our builds. Put on one zero, their energies agreed within 0.13 meV per atom in nine of ten, but about one magnetic run in fifty ended in another state."}, "notes": ["A learned potential took the relaxation's first steps, and DFT finished it. No distortion of lower symmetry was looked for, except any that an order of spins or orbitals brings, so the crystal may be unstable against one.", "The hull is built from a list of measured and predicted phases of these elements, in the same method. Most of those were relaxed by a learned potential and then loosely by DFT, which in a few left the potential's cell as it was.", "In our tests the cohesive energies of 22 transition metals missed by 0.4 eV per atom on average, and a compound carries its elements' errors in proportion.", "The states at the Fermi level are averaged over about 0.1 eV.", "A label such as Ba1 counts that element's sites, in the structure's order.", "Our list of phases has no other structure of this formula, so none was compared."], "caution": "Some of these results are doubtful; see the notes after them.", "structure": {"cell": {"a": 5.811, "c": 7.133}, "sites": [["Ba", "2e", 0, 0.5, 0.5], ["Ba", "2f", 0, 0.5, 0], ["Ni", "2g", 0, 0, 0.2497], ["Zn", "2h", 0.5, 0.5, 0.2269], ["N", "1a", 0, 0, 0], ["N", "1b", 0, 0, 0.5]], "relaxed_in": "r²SCAN", "before_relaxation": {"source": "a calculated one from the Alexandria database", "space_group": "P4/mmm", "cell": {"a": 5.848, "c": 3.609}, "sites": [["Ba", "2e", 0, 0.5, 0.5], ["Ni", "1a", 0, 0, 0], ["Zn", "1c", 0.5, 0.5, 0], ["N", "1b", 0, 0, 0.5]]}}, "values": {"formation_energy_eV_per_atom": -0.344, "energy_above_hull_meV_per_atom": 112, "cohesive_energy_eV_per_atom": 3.34, "band_gap_eV": 0.0, "states_at_fermi_level_per_eV_per_atom": 0.49, "unenhanced_sommerfeld_coefficient_mJ_per_K2_per_mol_of_atoms": 1.16, "density_g_per_cm3": 5.69, "volume_Å3_per_atom": 24.08, "magnetic_order": "antiferromagnetic", "kind_of_order_is_decided_in_this_method": true, "net_moment_μB_per_formula_unit": 0.0, "dimensions_of_bonding": 3, "is_polar": false, "nearest_neighbours_Å": {"Ni–N": 1.78, "Ba–N": 2.91, "Zn–Zn": 3.24}, "neighbours": {"Ba1": "2 N at 2.91 Å (180° apart), 4 Ni at 3.41 Å and 4 Zn at 3.50 Å", "Ba2": "2 N at 2.91 Å (180° apart), 4 Zn at 3.33 Å and 4 Ni at 3.41 Å", "Ni": "2 N at 1.78 and 1.79 Å (180° apart) and 8 Ba at 3.41 Å", "Zn": "1 Zn at 3.24 Å and 8 Ba (4 at 3.33 and 4 at 3.50 Å)", "N1": "2 Ni at 1.78 Å (180° apart) and 4 Ba at 2.91 Å [NNi₂Ba₄ octahedron]", "N2": "2 Ni at 1.79 Å (180° apart) and 4 Ba at 2.91 Å [NNi₂Ba₄ octahedron]"}, "shortest_distances_of_other_pairs_Å": {"Ni–Ni": 3.56, "Ba–Ba": 3.57}, "lowest_mixture_of_other_formulas": [{"formula": "Ba2N", "space_group": "R-3m", "share_of_atoms": 0.6, "formation_energy_eV_per_atom": -0.59, "structure_is_from": "the Materials Project"}, {"formula": "NiZn", "space_group": "P4/mmm", "share_of_atoms": 0.4, "formation_energy_eV_per_atom": -0.254, "structure_is_from": "the Materials Project"}], "energy_above_that_mixture_meV_per_atom": 112}, "notes_on_the_results": {"notes": ["The crystal's relaxation began in space group P4/mmm with 5 atoms in the primitive cell, and didn't keep that symmetry.", "The formation energy is relative to bcc Ba, ferromagnetic fcc Ni, hcp Zn and N₂ molecules.", "Only some starts reach its moments, and DFT often gives such a metal moments that the real one lacks, so this one's may not be real."]}, "run_times": {"relaxation_and_ground_state": ["The learned potential PET-OMat, first guess at the structure, which DFT may not use (5 atoms): 10 s on 4 vCPUs (AMD EPYC).", "r²SCAN single point, 20 runs: from 9 s (5 atoms, 250 k-points, light settings) to 82 s (5 atoms, 864 k-points, spin-polarised) on 4 vCPUs (Intel Xeon), summing to 9.6 min.", "r²SCAN single point, 5 runs (spin-polarised): from 12 s (20 atoms, 75 k-points, light settings) to 51 s (20 atoms, 6×6×6 k-mesh) on 16 vCPUs (Intel Xeon), summing to 2.2 min.", "r²SCAN relaxation, 3 runs (5 atoms): from 27 s (700 k-points, 4 steps) to 61 s (350 k-points, spin-polarised, 6 steps) on 4 vCPUs (Intel Xeon), summing to 2.3 min.", "r²SCAN relaxation, 2 runs (20 atoms, spin-polarised): 31 s (75 k-points, 5 steps) and 50 s (6×6×6 k-mesh, 4 steps) on 16 vCPUs (Intel Xeon).", "r²SCAN single point with band energies (20 atoms, 6×6×6 k-mesh, bands at 61 k-points, spin-polarised): 74 s on 16 vCPUs (Intel Xeon).", "Together these used 2.1 vCPU-hours."]}}